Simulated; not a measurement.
{"formula": "CuFeS2", "space_group": "I-42d", "property": "the electronic and static permittivities, Born charges and optical vibrations at Γ", "method": {"name": "the dielectric response, starting from the crystal as relaxed in r²SCAN0", "program": "our DFT code", "run_in": "r²SCAN, with PBEsol+U's ε∞", "as_run": ["A magnet's response isn't set up here in r²SCAN0, so the crystal was relaxed again in r²SCAN. Its cell is then 3.1% smaller, and its gap on the k-mesh is 0.56 eV."], "in_general": "Perturbation theory gives the electronic permittivity and, except in most magnets, the Born charges. Where it can't take the ground state's functional, another stands in. Harmonic vibrations give the ions' part. Against measurements, r²SCAN's electronic permittivity was typically 5% off (HSE06's 2%), at worst 31% high or 66% low, and the top frequency 3%. Across 120 crystals, r²SCAN's static permittivity was typically 4% off below 20, and 21% above. Our DFT code gives the electrons' response and force constants. A repeat uses VASP. Our own scripts take slopes where runs give only forces or Berry phases, impose symmetry and sum rules, find the modes, and apply Gonze and Lee's formulas."}, "caution": "Some of these results are doubtful; see the notes after them.", "structure": {"cell": {"a": 5.318, "c": 10.51}, "sites": [["Cu", "4a", 0, 0, 0], ["Fe", "4b", 0, 0, 0.5], ["S", "8d", 0.2567, 0.25, 0.125]], "relaxed_in": "r²SCAN0", "starting_structure": "a measured one from the Crystallography Open Database"}, "values": {"electronic_permittivity": "17.89 (in PBEsol+U, on the structure from r²SCAN)", "static_permittivity": 20.8, "refractive_index": "4.229 (in PBEsol+U, on the structure from r²SCAN)", "birefringence": "0.032 (in PBEsol+U, on the structure from r²SCAN)", "lowest_optical_vibration_at_Γ_in_cm⁻¹": "83 (in r²SCAN)", "highest_vibration_at_Γ_without_the_longitudinal_shift_in_cm⁻¹": "361 (in r²SCAN)", "highest_vibration_at_Γ_with_the_longitudinal_shift_in_cm⁻¹": 383}, "notes_on_the_results": {"notes": ["A magnet's response isn't set up here in r²SCAN0, so the crystal was relaxed again in r²SCAN. Its cell is then 3.1% smaller, and its gap on the k-mesh is 0.56 eV.", "Our DFT code calculated the vibrations at Γ and the Born charges in r²SCAN, from the forces and the Berry phases with atoms moved, for the relaxed crystal, in its magnetic order. Perturbation theory here doesn't take that functional with spin, so the electronic permittivity is PBEsol+U's, on the same structure. HSE06 gave no electronic permittivity. The response to a field didn't converge with the k-points of our usual mesh, and no finer one was run. So PBEsol stood in, with a U of 3.5 eV on Fe. In our tests PBEsol+U's value was 8 to 34% above HSE06's in seven magnets, so it doesn't compare well with another crystal's in HSE06.", "Electronic permittivity ε∞, with the ions held: 17.98 in the plane of a and b and 17.71 along c, with a mean of 17.89. Well below the gap and above the vibrations, the mean gives a refractive index of 4.229, and the birefringence is 0.032, with the lower index for a field along c.", "Born charges in e, as means over directions: Cu +0.65, Fe +3.01, S −1.83 (principal values −3.18, −1.71 and −0.61).", "Static permittivity, with the ions free and the cell held: 20.8 in the plane of a and b and 20.7 along c, with a mean of 20.8. Of the 2.92 that the ions add to the mean, 0.90 comes from the vibration at 323 cm⁻¹ (kinetic energy 62% S and 36% Fe), 0.73 from that at 361 cm⁻¹ (73% S and 27% Fe) and 0.69 from that at 350 cm⁻¹ (69% S and 31% Fe). The lowest vibration that adds 0.1 or more is at 266 cm⁻¹ (75% S and 20% Cu), and adds 0.23. The polar vibrations' mean frequency, weighted by what each adds and taken over inverse squares, is 301 cm⁻¹. That leaves out those under 111 cm⁻¹, which together add only 0.09.", "Optical vibrations at Γ, without the longitudinal shift, in cm⁻¹: 83* (×2), 98*, 99, 111* (×2), 182* (×2), 196, 266*, 269* (×2), 291, 301, 323* (×2), 337, 343, 350* (×2), 361*. Those marked * are infrared-active. The lowest one's kinetic energy is 74% Cu and 19% S, and the highest one's 73% S and 27% Fe. With the field that a long polar wave brings, the highest frequency in any direction is 383 cm⁻¹.", "For comparison, the crystal was relaxed again and calculated wholly in PBEsol, with a U of 3.5 eV on Fe. Its volume there is 1.3% smaller. That gives a mean electronic permittivity of 18.46 and a static one of 21.1, with the lowest vibration at 80 cm⁻¹."], "on_the_method": {"caveats": ["Our DFT code calculated the vibrations at Γ and the Born charges in r²SCAN, from the forces and the Berry phases with atoms moved, for the relaxed crystal, in its magnetic order. Perturbation theory here doesn't take that functional with spin, so the electronic permittivity is PBEsol+U's, on the same structure. HSE06 gave no electronic permittivity. The response to a field didn't converge with the k-points of our usual mesh, and no finer one was run. So PBEsol stood in, with a U of 3.5 eV on Fe. In our tests PBEsol+U's value was 8 to 34% above HSE06's in seven magnets, so it doesn't compare well with another crystal's in HSE06."]}}, "run_times": {"this_calculation": ["Our DFT code, r²SCAN relaxation (8 atoms, 147 k-points, spin-polarised, 5 steps): 77 s on 16 vCPUs (Intel Xeon).", "Our DFT code, r²SCAN single point, 2 runs (8 atoms, spin-polarised): 28 s (245 k-points) and 35 s (256 k-points) on 4 vCPUs (AMD EPYC).", "Our DFT code, r²SCAN single point with band energies (8 atoms, 245 k-points, bands at 127 k-points, spin-polarised): 26 s on 16 vCPUs (Intel Xeon).", "Our DFT code, r²SCAN single point with band energies (8 atoms, 245 k-points, bands at 8 k-points, spin-polarised): 33 s on 4 vCPUs (AMD EPYC).", "Our DFT code, r²SCAN finite-difference Γ-point phonons with their ground state (8 atoms, 245 k-points, spin-polarised): 5.2 min on 16 vCPUs (Intel Xeon).", "Our DFT code, r²SCAN single point with Berry-phase polarisation (8 atoms, 7×7×7 k-mesh, spin-polarised): 68 s on 4 vCPUs (AMD EPYC).", "Our DFT code, r²SCAN single point with Berry-phase polarisation, 7 runs (8 atoms, 7×7×7 k-mesh, spin-polarised): 49 s to 2.0 min each on 16 vCPUs, summing to 9.3 min.", "Our DFT code, HSE06 single point (8 atoms, 75 k-points, spin-polarised): 92 s on 16 vCPUs (Intel Xeon).", "Our DFT code, HSE06 DFPT permittivity and Born charges with their ground state (8 atoms, 75 k-points, spin-polarised): 16 min on 32 vCPUs (Intel Xeon).", "Our DFT code, PBEsol+U single point, 4 runs (8 atoms, spin-polarised): from 8 s (75 k-points) to 29 s (256 k-points) on 4 vCPUs (AMD EPYC), summing to 82 s.", "Our DFT code, PBEsol+U single point with band energies, 2 runs (8 atoms, 245 k-points, bands at 128 k-points, spin-polarised): 20 to 22 s each on 16 vCPUs.", "Our DFT code, PBEsol+U single point with band energies, 4 runs (8 atoms, 245 k-points, spin-polarised): from 22 s (bands at 15 k-points) to 29 s (bands at 28 k-points) on 4 vCPUs (AMD EPYC), summing to 1.8 min.", "Our DFT code, PBEsol+U DFPT permittivity and Born charges with their ground state (8 atoms, 245 k-points, 384-point k-mesh for the field's response in a reduced basis, spin-polarised): 6.1 min on 16 vCPUs (Intel Xeon).", "Our DFT code, PBEsol+U relaxation (8 atoms, 147 k-points, spin-polarised, 5 steps): 56 s on 4 vCPUs (AMD EPYC).", "Our DFT code, PBEsol+U DFPT Γ-point phonons, permittivity and Born charges with their ground state (8 atoms, 245 k-points, 384-point k-mesh for the field's response in a reduced basis, spin-polarised): 15 min on 16 vCPUs (Intel Xeon).", "Together these used 19 vCPU-hours."]}}